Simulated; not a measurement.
{"reaction": "In(OH)3 → In(OH)2 + OH", "what": "Loss of OH from trihydroxoindium as a radical, in the gas", "ligands": {"OH": "hydroxo"}, "about": "Each species is calculated as one uncharged molecule in vacuum, in its lowest form found, whatever its form in a real solid, liquid or vapour. Molecules are chosen to fill series, and some have never been made.", "series": ["Loss of OH from M(OH)3 as a radical, in the gas", "Loss of X from In(OH)2X as a radical, in the gas", "Loss of X from InX3 as a radical, in the gas", "Loss of OH from In(OH)2Z as a radical, in the gas", "Loss of OH from In(OH)Z2 as a radical, in the gas", "Loss of OH from In(OH)ₙMe₃₋ₙ as a radical, in the gas", "Loss of OH from In(OH)ₙF₃₋ₙ as a radical, in the gas", "Loss of OH from In(OH)ₙ(NMe2)₃₋ₙ as a radical, in the gas", "Loss of OH from In(OH)ₙCl₃₋ₙ as a radical, in the gas", "Loss of OH from In(OH)ₙ as a radical, in the gas"], "method": {"program": "The DFT code, in Gaussian basis sets, with all electrons and scalar relativity (X2C).", "structures": "Shapes, conformers and spins were searched with the learned potential OrbMol-v2. The lowest few of each spin were then relaxed in PBE0-D3(BJ), which also gave the harmonic vibrations. That used x2c-TZVPPall on C and H, and the energies' basis on other atoms.", "energies": "Single points on those structures, each with a search for lower electronic states, in x2c-TZVPPall (quadruple zeta from K on) with added diffuse functions, and with no counterpoise correction. Open shells are unrestricted, and so is a singlet where that lowers it. Each species has the spin that is lowest in ωB97M-V, which is the main method. ωB97M(2) is a double hybrid.", "CCSD(T)": "On restricted Hartree–Fock orbitals, in x2c-TZVPPall, plus MP2's change on going to x2c-QZVPPall with added diffuse functions. Hf to Hg instead have cc-pwCVTZ-PP and cc-pwCVQZ-PP, with core potentials. The valence is correlated, with any shells just under it, and the rest is frozen. It isn't extrapolated to a complete basis.", "thermal_terms": "An ideal gas at 1 bar, of rigid rotors with PBE0-D3(BJ)'s unscaled harmonic vibrations. The entropy of modes under about 100 cm⁻¹ is damped by Grimme's formula. Only one conformer counts, so entropies and free energies of floppy molecules are rough. All the methods share these terms, and the spin–orbit shift.", "charges_and_bond_orders": "Intrinsic charges and spin populations come from the DFT code's own form of intrinsic atomic orbitals, and bond orders are Wiberg–Mayer indices in similar orbitals.", "spin_orbit_coupling": "Its shift is that of self-consistent two-component PBE0, in a triple-zeta basis with spin–orbit core potentials on heavy atoms. A light degenerate radical has its first-order lowering instead, and a free F, Cl or Br atom has its hydride's shift plus that lowering (an atom's from the DFT code's built-in PBE atom)."}, "check_against_measurements": "This reaction counts as unchecked, as the check had too few cases like it. On 36 measured main-group bond enthalpies (nearly all to H, halogens or alkyls, and none of them to Ga or In), ωB97M-V is off by a mean of 10 kJ/mol (3.1%), and passes the marks that were set beforehand.", "check_of_the_search": "Of 139 random reactions that were searched again, with 2.5 times the effort and other random starts, 0 of 263 species and 2 of 32 saddles came out over 4 kJ/mol lower. The largest fall in a barrier was 41 kJ/mol (13%). The reaction enthalpies moved by a mean of 0.1 kJ/mol (0.04%). That leaves out 1 whose repeat hadn't ended.", "products_less_reactants": {"enthalpy_at_298_K_kJ_per_mol": {"ωB97M-V": 345.8, "PBE0-D3(BJ)": 329.1, "r²SCAN-D4": 326.3, "ωB97M(2)": 350.6, "CCSD(T)": 349.4}, "agreement": "The 5 values agree on its sign. They span 24 kJ/mol, or 7% of ωB97M-V's.", "its_parts_kJ_per_mol": {"ωB97M-V electronic energy": 356.8, "spin–orbit shift": -0.8, "PBE0-D3(BJ) zero-point energy": -14.5, "heating to 298 K": 4.3}, "PBE0-D3(BJ)_entropy_at_298_K_J_per_mol_K": 154, "ωB97M-V_Gibbs_energy_at_1_bar_kJ_per_mol": {"298 K": 300, "500 K": 268, "700 K": 237}, "D3(BJ)_dispersion's_part_of_PBE0's_value_kJ_per_mol": 2.4}, "the_broken_bond_in_PBE0-D3(BJ)": {"ligand": "OH", "distances_Å": {"In–O": 1.974}, "bond_order": 0.8, "relaxed_force_constant_N_per_m": 309, "ligand's_intrinsic_charge_e": -0.47, "ligand's_Bader_charge_e": -0.61, "electronic_energy_to_part_the_unrelaxed_fragments_kJ_per_mol": 347, "their_relaxation_afterwards_kJ_per_mol": {"the rest": -8, "the ligand": 0}}, "ceilings_on_the_rate": {"method": "A rough ceiling, as no path was searched: the equilibrium constant, times the rate at which the two products would rejoin if every collision of hard spheres 5 Å across did so, and at most kT/h. A barrier to rejoining, a change of spin or the need to line up makes the real rate lower, perhaps by powers of ten. It's the forward rate alone, in the high-pressure limit, so a small molecule at a reactor's pressure can be far slower, and a surface far faster. The rates aren't checked against measurements, and an error of 10 kJ/mol changes one 8-fold at 300 °C. The methods share their entropies, whose error can be tenfold too, and isn't in the spread.", "200 °C": {"log10_of_the_rate_per_s": {"ωB97M-V": -20.1, "PBE0-D3(BJ)": -18.2, "r²SCAN-D4": -17.9, "ωB97M(2)": -20.6, "CCSD(T)": -20.5}, "spread_across_methods_in_powers_of_ten": 2.7, "in_ωB97M-V": {"set_by": "the products' parting", "ΔH_kJ_per_mol": 346, "log10_of_the_prefactor_of_exp(−ΔH/RT)_per_s": 18.1}}, "300 °C": {"log10_of_the_rate_per_s": {"ωB97M-V": -13.4, "PBE0-D3(BJ)": -11.9, "r²SCAN-D4": -11.7, "ωB97M(2)": -13.9, "CCSD(T)": -13.8}, "spread_across_methods_in_powers_of_ten": 2.2, "in_ωB97M-V": {"set_by": "the products' parting", "ΔH_kJ_per_mol": 345, "log10_of_the_prefactor_of_exp(−ΔH/RT)_per_s": 18.0}}, "400 °C": {"log10_of_the_rate_per_s": {"ωB97M-V": -8.8, "PBE0-D3(BJ)": -7.5, "r²SCAN-D4": -7.3, "ωB97M(2)": -9.2, "CCSD(T)": -9.1}, "spread_across_methods_in_powers_of_ten": 1.9, "in_ωB97M-V": {"set_by": "the products' parting", "ΔH_kJ_per_mol": 344, "log10_of_the_prefactor_of_exp(−ΔH/RT)_per_s": 17.9}}}, "species": [{"species": "In(OH)3", "name": "trihydroxoindium", "formula": "H3InO3", "spin": "singlet", "starts_relaxed": {"by the learned potential": 32, "by DFT, until clearly higher": 4}, "in_PBE0-D3(BJ)": {"bonds_to_the_centre": [{"ligand": "OH", "count": 3, "distances_Å": {"In–O": 1.974}, "bond_order": 0.8, "relaxed_force_constant_N_per_m": 309, "ligand's_intrinsic_charge_e": -0.47}], "angles_degrees": {"O–In–O": [120]}, "centre's_charge_e": {"intrinsic": 1.42, "Bader": 1.84}, "dipole_moment_D": 0.0, "highest_filled_level_eV": -8.75, "orbital_gap_eV": 6.69, "zero_point_energy_kJ_per_mol": 103.3, "entropy_at_298_K_J_per_mol_K": 336, "strongest_harmonic_infrared_bands_[cm⁻¹,km/mol]": [[112, 42], [276, 250], [619, 224], [837, 186], [3903, 182]], "atoms_Å": "In 0.000 0.000 0.000; O -0.123 -1.422 1.363; H -0.465 -1.103 2.200; O 0.678 -0.418 -1.806; H 0.921 -1.340 -1.906; O -0.555 1.841 0.444; H -0.452 2.447 -0.292"}}, {"species": "In(OH)2", "name": "dihydroxoindium", "formula": "H2InO2", "spin": "doublet", "⟨S²⟩_in_ωB97M-V": 0.758, "starts_relaxed": {"by the learned potential": 32, "by DFT, until clearly higher": 4}, "in_PBE0-D3(BJ)": {"bonds_to_the_centre": [{"ligand": "OH", "count": 2, "distances_Å": {"In–O": 2.004}, "bond_order": 0.86, "relaxed_force_constant_N_per_m": 255, "ligand's_intrinsic_charge_e": -0.45}], "angles_degrees": {"O–In–O": [113]}, "centre's_charge_e": {"intrinsic": 0.91, "Bader": 1.19}, "centre's_intrinsic_spin_population": 0.64, "dipole_moment_D": 3.53, "highest_filled_level_eV": -6.45, "orbital_gap_eV": 2.84, "zero_point_energy_kJ_per_mol": 66.2, "entropy_at_298_K_J_per_mol_K": 306, "strongest_harmonic_infrared_bands_[cm⁻¹,km/mol]": [[272, 139], [561, 120], [740, 50], [788, 105], [3899, 136]], "atoms_Å": "In 0.000 0.000 0.000; O 0.098 1.454 -1.375; H 0.988 1.623 -1.691; O -1.864 -0.322 0.661; H -1.927 -1.029 1.306"}}, {"species": "OH", "name": "hydroxyl radical", "formula": "HO", "smiles": "[OH]", "spin": "doublet", "⟨S²⟩_in_ωB97M-V": 0.753}], "run_times": ["search over shapes, conformers and spins, with the learned potential OrbMol-v2, 3 runs (2 to 7 atoms): 14 to 39 s each on 4 vCPUs (AMD EPYC, Intel Xeon).", "PBE0-D3(BJ) relaxations and vibrations, in the DFT code, 3 runs (2 to 7 atoms): 5 to 209 s each on 4 vCPUs (AMD EPYC).", "single points in four functionals, with PBE0's charges and bond orders, in the DFT code, 3 runs (2 to 7 atoms): 8 to 48 s each on 4 vCPUs (AMD EPYC).", "PBE0 single points without and with spin–orbit coupling, in the DFT code, 3 runs (2 to 7 atoms): 4 to 19 s each on 4 vCPUs (AMD EPYC).", "CCSD(T) in a triple-zeta basis, and MP2 in a quadruple-zeta one, in the DFT code, 2 runs (5 to 7 atoms): 19 to 29 s each on 8 vCPUs (AMD EPYC).", "CCSD(T) in a triple-zeta basis, and MP2 in a quadruple-zeta one, in the DFT code (2 atoms): 3 s on 4 vCPUs (AMD EPYC).", "PBE0-D3(BJ) single points of the two unrelaxed fragments, in the DFT code (5 atoms): 6 s on 4 vCPUs (AMD EPYC)."]}